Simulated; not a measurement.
{"formula": "GdRh", "space_group": "Pm-3m", "property": "the elastic constants, and the bulk, shear and Young's moduli, in a hybrid", "method": {"name": "small strains in a hybrid, starting from the crystal as relaxed in HSEsol", "program": "dft", "run_in": "HSEsol", "in_general": "The crystal is strained slightly along each independent direction, in the hybrid that relaxed it and its own magnetic order. Each cell's atoms are relaxed on a coarse k-mesh, and r²SCAN's change of stress on a fine one corrects for that, except in a magnetic or correlated insulator, or where a strain nearly closes r²SCAN's gap. The moduli are Hill's means at 0 K. The DFT code relaxes the crystal and each strained cell's atoms, and gives the stresses. Our own scripts combine them and fit the constants."}, "caution": "Some of these results are doubtful; see the notes after them.", "values": {"bulk_modulus_in_GPa": 115, "shear_modulus_in_GPa": 35, "Young's_modulus_in_GPa": 94}, "structure": {"cell": {"a": 3.418}, "sites": [["Gd", "1a", 0, 0, 0], ["Rh", "1b", 0.5, 0.5, 0.5]], "relaxed_in": "HSEsol", "starting_structure": "a measured one from the Crystallography Open Database"}, "notes_on_the_results": {"notes": ["The DFT code strained the relaxed crystal in HSEsol. Its largest moment is 7.10 μB. Its stresses are corrected for a coarse k-mesh by runs of r²SCAN. r²SCAN has next to no gap there, so that correction is rough. HSE06 is poor for d metals. In a magnetic alloy or element, HSEsol has several states of the d orbitals, and one of lower symmetry may lie below this one. In our tests in HSE06 one did in four of eight such metals, by 0.04 to 0.21 eV per atom.", "Elastic constants in GPa (atoms relaxed under strains of about 2%): C₁₁ = 159, C₁₂ = 93.3, C₄₄ = 35.5.", "A polycrystal, by Hill's mean: bulk modulus 115 GPa, shear modulus 34.5 GPa, Young's modulus 94.1 GPa, Poisson's ratio 0.36.", "With 1,458 k-points on the coarse mesh in place of 1,024, the bulk and shear moduli are 115 and 34.4 GPa, and single strains' stiffnesses move by up to 1%.", "Held at the hybrid's lattice and not its own, and with its atoms relaxed, r²SCAN gives a bulk modulus of 122 GPa and a shear modulus of 33.2 GPa."], "on_the_method": {"caveats": ["The DFT code strained the relaxed crystal in HSEsol. Its largest moment is 7.10 μB. Its stresses are corrected for a coarse k-mesh by runs of r²SCAN.", "With 1,458 k-points on the coarse mesh in place of 1,024, the bulk and shear moduli are 115 and 34.4 GPa, and single strains' stiffnesses move by up to 1%.", "r²SCAN has next to no gap there, so that correction is rough. HSE06 is poor for d metals. In a magnetic alloy or element, HSEsol has several states of the d orbitals, and one of lower symmetry may lie below this one. In our tests in HSE06 one did in four of eight such metals, by 0.04 to 0.21 eV per atom."]}}, "run_times": {"this_calculation": ["r²SCAN relaxation in a fixed cell for the elastic constants, 3 runs (2 atoms, 24×24×24 k-mesh, spin-polarised, 1 step): 12 to 49 s each on 16 vCPUs (AMD EPYC), summing to 1.8 min.", "HSEsol relaxation in a fixed cell for the elastic constants, 3 runs (2 atoms, 1,024 k-points, spin-polarised, 1 step): 70 s to 2.5 min each on 16 vCPUs, summing to 5.1 min.", "r²SCAN single point for the elastic constants, 6 runs (2 atoms, spin-polarised): from 8 s (1,024 k-points) to 40 s (24×24×24 k-mesh) on 4 vCPUs (Intel Xeon), summing to 2.3 min.", "r²SCAN single point for the elastic constants, 2 runs (2 atoms, 24×24×24 k-mesh, spin-polarised): 51 to 76 s each on 16 vCPUs.", "HSEsol single point for the elastic constants, 2 runs (2 atoms, 1,458 k-points, spin-polarised): 2.1 to 4.2 min each on 16 vCPUs.", "Together these used 4.3 vCPU-hours."]}}